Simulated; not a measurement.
{"formula": "BaTiSi3O9", "space_group": "P-6c2", "property": "relaxed structure and ground state", "method": {"name": "r²SCANh", "program": "dft", "in_general": "The crystal is relaxed with density functional theory in a plane-wave PAW code, using r²SCANh, a hybrid of r²SCAN with a tenth of exact exchange, with spin. DFT starts from a learned potential's guess (PET-MAD or PET-OMat) where that lies near the starting structure, and from the starting structure too where the guess goes far. A few collinear magnetic orders are tried wherever a moment survives, and the relaxation keeps the starting symmetry unless such an order lowers it. All this is at 0 K, for perfectly ordered crystals, without zero-point energy, spin–orbit coupling, a Hubbard U or long-range dispersion forces. Here r²SCAN relaxes each crystal first and searches its magnetic orders. r²SCANh then relaxes it again on a coarser k-mesh, and its energy is corrected to the usual mesh by the change that r²SCAN shows between the two. That leaves an error of about 2 meV per atom in an insulator, and up to 20 in a metal. Where both functionals give a crystal no moments and a gap of over 0.15 eV, and r²SCAN shows that the coarser mesh displaces its structure, that is corrected in the same way."}, "values": {"volume_Å3_per_atom": 13.32, "density_g_per_cm3": 3.68, "band_gap_eV": 4.7, "least_direct_gap_eV": 4.72, "magnetic_order": "none"}, "structure": {"cell": {"a": 6.638, "c": 9.77}, "sites": [["Ba", "2a", 0, 0, 0], ["Ti", "2c", "1/3", "2/3", 0], ["Si", "6k", 0.4481, 0.0442, 0.25], ["O", "6k", 0.4126, 0.2721, 0.25], ["O", "12l", 0.0969, 0.4215, 0.113]], "relaxed_in": "r²SCANh", "starting_structure": "a measured one from the Crystallography Open Database", "before_relaxation": {"space_group": "P-6c2", "cell": {"a": 6.641, "c": 9.759}, "sites": [["Ba", "2a", 0, 0, 0], ["Ti", "2c", "1/3", "2/3", 0], ["Si", "6k", 0.4484, 0.0439, 0.25], ["O", "6k", 0.4132, 0.2726, 0.25], ["O", "12l", 0.0969, 0.4213, 0.1128]]}}, "measured": ["Measured at an unlisted temperature: a = 6.641 Å and c = 9.759 Å (Fischer, Zeitschrift für Kristallographie 129, 222, 1969; COD 9008168). The relaxed volume is the same. In the measured cell, the relaxed fractional coordinates put every atom within 0.01 Å of its measured place."], "notes_on_the_results": {"notes": ["Relaxed BaTiSi₃O₉: space group P-6c2, 28 atoms in the primitive cell, 13.32 Å³ per atom, 3.68 g/cm³", "Neighbours: Ba has 12 O (6 at 2.77 and 6 at 3.43 Å). Ti has 6 O at 1.94 Å [TiO₆ octahedron]. Si has 4 O (2 at 1.60, 1 at 1.63 and 1 at 1.64 Å) [SiO₄ tetrahedron, angles 106 to 113°]. O1 has 2 Si at 1.63 and 1.64 Å (133° apart) and 2 Ba at 3.43 Å. O2 has 1 Si at 1.60 Å, 1 Ti at 1.94 Å (Si–O–Ti 137°) and 1 Ba at 2.77 Å. The shortest Si–Si distance is 3.00 Å, Ti–Si 3.30 Å, Ba–Si 3.75 Å and Ba–Ti 3.83 Å.", "Formation energy: −3.235 eV per atom, from bcc Ba (space group Im-3m), hcp Ti (space group P6_3/mmc), Si (space group Fd-3m) and O₂ molecules.", "Magnetism: no moments.", "r²SCAN had relaxed the crystal to 13.41 Å³ per atom.", "Band gap (r²SCANh): 4.70 eV, indirect, from M to Γ. The least direct gap is 4.72 eV, at M. On this structure r²SCAN's gap is 3.74 eV, and its least direct gap is 3.76 eV."]}, "run_times": {"this_calculation": ["r²SCAN single point, 4 runs (28 atoms): from 10 s (18 k-points) to 35 s (144 k-points) on 4 vCPUs (AMD EPYC), summing to 99 s.", "r²SCAN relaxation (28 atoms, 48 k-points, 6 steps): 13 s on 16 vCPUs (AMD EPYC).", "r²SCANh relaxation (28 atoms, 18 k-points, 4 steps): 42 s on 16 vCPUs (AMD EPYC).", "r²SCAN single point with band energies, 2 runs (28 atoms, 48 k-points): 8 s (bands at 20 k-points) and 12 s (bands at 48 k-points) on 16 vCPUs (AMD EPYC).", "r²SCANh single point with band energies (28 atoms, 18 k-points, bands at 1 k-point): 21 s on 16 vCPUs (AMD EPYC).", "Together these used 32 vCPU-minutes."]}}